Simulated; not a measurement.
{"series": "the step H in the O vacancy → the vacancy + H on a nearby anion, in a cell of charge +1, at the O vacancy of amorphous SiO₂ in a stack of amorphous SiO₂ on amorphous InGaZnO₄ (model 2), by its depth at interface 2, amorphous InGaZnO₄ over amorphous SiO₂", "what_changes": "its depth, and with it the local bonds and strain, which differ from site to site", "about": "These values are gathered from the members' own records, and the series may have further members that aren't given here. A pair of members is compared in the methods that have both. The methods disagree on it if two put it in opposite orders, each by more than any stated margin, and it's otherwise too close to tell if one is within that margin. Signs are counted likewise. A percentage is null where the mean size is within the margin. Agreement between methods doesn't show that they're right.", "quantities": [{"quantity": "the barrier from the start, in eV", "methods_and_checks": ["Plane-wave PAW DFT, with waves that fade out about a cutoff of 510 eV and end at 561, the one k-point (¼, ¼, ¼) and 0.01 eV of Gaussian smearing. A learned potential proposed each route, and r²SCAN and HSE06 each relaxed its ends and its elastic band, unless a member's note says otherwise. The other hybrids are single points on HSE06's path, and the other functionals on r²SCAN's. Each member has its own lowest route, so the partner atoms can differ, as well as what the series changes. A route has a start and an end. Each is this route's own local minimum, with the reactants or the products side by side, and their lowest form can lie well under it. Against 10 measured activation energies of H₂'s reaction with dangling bonds and of the H's loss, with zero-point terms, HSE06 was 0.35 eV off on average (16% of their size). That missed our marks, but beat predicting no change between like cases. The others' mean misses were: HISS 0.36 eV (17%), r²SCAN 0.39 eV (18%). At the Si and Ge of a channel, its barriers counted from H₂ in the gas were on average 0.33 eV too low (21%), and its energies to free an H atom 0.48 eV too high (18%). Some of the measured barriers count from H₂ dissolved in the oxide, which could move that first error by 0.1 eV (6%) either way. Those are all in Si, SiGe, SiC or SiO₂, and no other material's, passivant's or step's energy was checked."], "members": [{"member": "at a depth of -0.5 Å (O101, which was bonded to two In and one Si)", "note": "In HSE06 and r²SCAN an atom over 5 Å away moves by over 0.4 Å between the ends, so the energies may include a change in the stack itself.", "HSE06": 1.06, "HISS": 1.27, "r²SCAN": 1.06}, {"member": "at a depth of 0.5 Å (O176, which was bonded to two Zn and one Si)", "note": "In r²SCAN another route's end, with the products placed otherwise, lies 0.93 eV under this one's, so the barrier from there is that much higher. The two paths differ in whether Ga9–O103, In35–O94, In37–O139, Zn42–O236, Zn53–O73, Zn43–O236, Zn42–O94, Zn47–O103 and Zn53–O139 change, so some of the functionals' spread may come from that. HSE06's end relaxed to another structure than r²SCAN's, with an atom over 0.7 Å away, so their reaction energies and the barriers from there can't be compared.", "HSE06": 2.69, "HISS": 3.03, "r²SCAN": 2.72}, {"member": "at a depth of 1.8 Å (O100, which was bonded to one In and one Si)", "HSE06": 2.21, "HISS": 2.55, "r²SCAN": 2.27}], "agreement": {"margin": 0.05, "all methods": {"on_each_member's_sign": {"agree": 3, "disagree": 0}, "on_each_pair's_order": {"agree": 3, "disagree": 0}}, "HISS against HSE06": {"on_each_member's_sign": {"agree": 3, "disagree": 0}, "on_each_pair's_order": {"agree": 3, "disagree": 0}, "mean_difference": 0.297, "mean_absolute_difference_as_percent_of_the_mean_size": 14.9, "mean_absolute_difference_in_changes_between_members_as_percent_of_their_mean_size": 8.0}, "r²SCAN against HSE06": {"on_each_member's_sign": {"agree": 3, "disagree": 0}, "on_each_pair's_order": {"agree": 3, "disagree": 0}, "mean_difference": 0.03, "mean_absolute_difference_as_percent_of_the_mean_size": 1.5, "mean_absolute_difference_in_changes_between_members_as_percent_of_their_mean_size": 3.7}}}, {"quantity": "the reverse barrier, in eV", "methods_and_checks": ["Plane-wave PAW DFT, with waves that fade out about a cutoff of 510 eV and end at 561, the one k-point (¼, ¼, ¼) and 0.01 eV of Gaussian smearing. A learned potential proposed each route, and r²SCAN and HSE06 each relaxed its ends and its elastic band, unless a member's note says otherwise. The other hybrids are single points on HSE06's path, and the other functionals on r²SCAN's. Each member has its own lowest route, so the partner atoms can differ, as well as what the series changes. A route has a start and an end. Each is this route's own local minimum, with the reactants or the products side by side, and their lowest form can lie well under it. Against 10 measured activation energies of H₂'s reaction with dangling bonds and of the H's loss, with zero-point terms, HSE06 was 0.35 eV off on average (16% of their size). That missed our marks, but beat predicting no change between like cases. The others' mean misses were: HISS 0.36 eV (17%), r²SCAN 0.39 eV (18%). At the Si and Ge of a channel, its barriers counted from H₂ in the gas were on average 0.33 eV too low (21%), and its energies to free an H atom 0.48 eV too high (18%). Some of the measured barriers count from H₂ dissolved in the oxide, which could move that first error by 0.1 eV (6%) either way. Those are all in Si, SiGe, SiC or SiO₂, and no other material's, passivant's or step's energy was checked."], "members": [{"member": "at a depth of -0.5 Å (O101, which was bonded to two In and one Si)", "note": "In HSE06 and r²SCAN an atom over 5 Å away moves by over 0.4 Å between the ends, so the energies may include a change in the stack itself.", "HSE06": 0.43, "HISS": 0.5, "r²SCAN": 0.37}, {"member": "at a depth of 0.5 Å (O176, which was bonded to two Zn and one Si)", "note": "The two functionals' paths differ, so only the values on HSE06's are given here. In r²SCAN another route's end, with the products placed otherwise, lies 0.93 eV under this one's, so the barrier from there is that much higher. The two paths differ in whether Ga9–O103, In35–O94, In37–O139, Zn42–O236, Zn53–O73, Zn43–O236, Zn42–O94, Zn47–O103 and Zn53–O139 change, so some of the functionals' spread may come from that. HSE06's end relaxed to another structure than r²SCAN's, with an atom over 0.7 Å away, so their reaction energies and the barriers from there can't be compared.", "HSE06": 0.85, "HISS": 0.87}, {"member": "at a depth of 1.8 Å (O100, which was bonded to one In and one Si)", "HSE06": 0.38, "HISS": 0.33, "r²SCAN": 0.35}], "agreement": {"margin": 0.05, "all methods": {"on_each_member's_sign": {"agree": 3, "disagree": 0}, "on_each_pair's_order": {"agree": 2, "disagree": 0, "too_close_to_tell": 1}}, "HISS against HSE06": {"on_each_member's_sign": {"agree": 3, "disagree": 0}, "on_each_pair's_order": {"agree": 2, "disagree": 0, "too_close_to_tell": 1}, "mean_difference": 0.0133, "mean_absolute_difference_as_percent_of_the_mean_size": 8.4, "mean_absolute_difference_in_changes_between_members_as_percent_of_their_mean_size": 25.5}, "r²SCAN against HSE06": {"on_each_member's_sign": {"agree": 2, "disagree": 0}, "on_each_pair's_order": {"agree": 0, "disagree": 0, "too_close_to_tell": 1}, "mean_difference": -0.045, "mean_absolute_difference_as_percent_of_the_mean_size": 11.1, "mean_absolute_difference_in_changes_between_members_as_percent_of_their_mean_size": null}}}, {"quantity": "the reaction energy, in eV", "methods_and_checks": ["Plane-wave PAW DFT, with waves that fade out about a cutoff of 510 eV and end at 561, the one k-point (¼, ¼, ¼) and 0.01 eV of Gaussian smearing. A learned potential proposed each route, and r²SCAN and HSE06 each relaxed its ends and its elastic band, unless a member's note says otherwise. The other hybrids are single points on HSE06's path, and the other functionals on r²SCAN's. Each member has its own lowest route, so the partner atoms can differ, as well as what the series changes. A route has a start and an end. Each is this route's own local minimum, with the reactants or the products side by side, and their lowest form can lie well under it. Against 10 measured activation energies of H₂'s reaction with dangling bonds and of the H's loss, with zero-point terms, HSE06 was 0.35 eV off on average (16% of their size). That missed our marks, but beat predicting no change between like cases. The others' mean misses were: HISS 0.36 eV (17%), r²SCAN 0.39 eV (18%). At the Si and Ge of a channel, its barriers counted from H₂ in the gas were on average 0.33 eV too low (21%), and its energies to free an H atom 0.48 eV too high (18%). Some of the measured barriers count from H₂ dissolved in the oxide, which could move that first error by 0.1 eV (6%) either way. Those are all in Si, SiGe, SiC or SiO₂, and no other material's, passivant's or step's energy was checked."], "members": [{"member": "at a depth of -0.5 Å (O101, which was bonded to two In and one Si)", "note": "In HSE06 and r²SCAN an atom over 5 Å away moves by over 0.4 Å between the ends, so the energies may include a change in the stack itself.", "HSE06": 0.62, "HISS": 0.77, "r²SCAN": 0.69}, {"member": "at a depth of 0.5 Å (O176, which was bonded to two Zn and one Si)", "note": "The two functionals' paths differ, so only the values on HSE06's are given here. In r²SCAN another route's end, with the products placed otherwise, lies 0.93 eV under this one's, so the barrier from there is that much higher. The two paths differ in whether Ga9–O103, In35–O94, In37–O139, Zn42–O236, Zn53–O73, Zn43–O236, Zn42–O94, Zn47–O103 and Zn53–O139 change, so some of the functionals' spread may come from that. HSE06's end relaxed to another structure than r²SCAN's, with an atom over 0.7 Å away, so their reaction energies and the barriers from there can't be compared.", "HSE06": 1.84, "HISS": 2.16}, {"member": "at a depth of 1.8 Å (O100, which was bonded to one In and one Si)", "HSE06": 1.83, "HISS": 2.21, "r²SCAN": 1.92}], "agreement": {"margin": 0.05, "all methods": {"on_each_member's_sign": {"agree": 3, "disagree": 0}, "on_each_pair's_order": {"agree": 2, "disagree": 0, "too_close_to_tell": 1}}, "HISS against HSE06": {"on_each_member's_sign": {"agree": 3, "disagree": 0}, "on_each_pair's_order": {"agree": 2, "disagree": 0, "too_close_to_tell": 1}, "mean_difference": 0.283, "mean_absolute_difference_as_percent_of_the_mean_size": 19.8, "mean_absolute_difference_in_changes_between_members_as_percent_of_their_mean_size": 18.9}, "r²SCAN against HSE06": {"on_each_member's_sign": {"agree": 2, "disagree": 0}, "on_each_pair's_order": {"agree": 1, "disagree": 0}, "mean_difference": 0.08, "mean_absolute_difference_as_percent_of_the_mean_size": 6.5, "mean_absolute_difference_in_changes_between_members_as_percent_of_their_mean_size": 1.7}}}]}